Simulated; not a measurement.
{"formula": "RhAu2Zn2", "space_group": "Cmmm", "property": "orbital make-up of the electronic states", "method": {"name": "r²SCAN, with Löwdin's projections of the states", "program": "our DFT code", "known_error": "In our tests on 61 crystals, our DFT code and VASP agreed within 0.05 eV on a centre and 1 point on a share nine times in ten, but another choice of orbitals often changes a share by 10 to 60% of itself, and typically moves a centre by 0.1 eV, or by 0.3 for an early metal's d and 0.7 for a metal's p."}, "notes": ["Our DFT code projects the states on free atoms' orbitals, made orthogonal by Löwdin's method, and our own script averages over energy, so counts and shares are approximate.", "A shell's centre is the mean energy of the middle 80% of its filled states, over all its element's atoms, and its marks are the means around their 10% and 90% points. Its count includes its share of the bonds, so a formally empty shell has one too.", "In our tests against measurement (in arXiv:1505.05245 and arXiv:2007.11150), r²SCAN put the d states of Zn and Cd 1.6 to 3.2 eV too high.", "Energies are from the Fermi level, and states are counted down to −12 eV, or −17 for Zn 3d. A shell may have gaps between its marks, so its centre is a mean and needn't be a level. Weight in a distant band can pull a mark far out, and the centre too.", "Densities of states are of both spins, and are converged to about 5%, except beside narrow peaks and in dips. Those at the Fermi level are averaged over about 0.1 eV, so beside a steep edge they take in its tail.", "These states are calculated without spin–orbit coupling, which would split Au 5d."], "caution": "Some of these results are doubtful; see the notes after them.", "structure": {"cell": {"a": 3.052, "b": 16.663, "c": 3.05}, "sites": [["Rh", "2a", 0, 0, 0], ["Au", "4i", 0, 0.1798, 0], ["Zn", "4j", 0, 0.4151, 0.5]], "relaxed_in": "r²SCAN", "starting_structure": "a calculated one from the Alexandria database"}, "values": {"filled_shells": {"Rh 4d": {"electrons_per_atom": 8.8, "centre_eV": -2.24, "lower_mark_eV": -5.1, "upper_mark_eV": -1.0}, "Au 5d": {"electrons_per_atom": 9.8, "centre_eV": -4.54, "lower_mark_eV": -6.4, "upper_mark_eV": -2.9}, "Zn 3d": {"electrons_per_atom": 10.0, "centre_eV": -7.34, "lower_mark_eV": -7.7, "upper_mark_eV": -6.2}}, "states_at_the_fermi_level_per_eV_per_atom": 0.23, "mean_states_per_eV_per_atom_in_ranges_from_the_fermi_level": {"−1.5 to 0 eV": 0.63, "−0.3 to 0 eV": 0.26, "0 to 0.3 eV": 0.21, "0 to 1.5 eV": 0.29}, "shares_at_the_fermi_level_percent": {"Rh 4d": 26, "Au 5d": 9, "Zn 3d": 2, "the rest": 64}, "states_at_the_fermi_level_per_eV_per_atom_of_its_element": {"Rh 4d": 0.3, "Au 5d": 0.055, "Zn 3d": 0.009}}, "ground_state": {"method": "r²SCAN", "program": "our DFT code", "energy_above_hull_meV_per_atom": 26, "magnetic_order": "none"}, "notes_on_the_results": {"notes": ["Within 1.5 eV of the Fermi level the density of states, per eV and atom and averaged over about 0.1 eV, is highest (1.37) at −1.40 eV. It stays above half of that from −1.63 to −0.98 eV, which reaches beyond those 1.5 eV. Within 1.5 eV of the Fermi level it is lowest (0.20) at +0.25 eV.", "The rest of the states lies in shells that aren't named, such as most elements' outer s, or in no orbital, as between the atoms. At the Fermi level it is so large that the named shells are a poor description. Most metals' empty p shells aren't projected on, so their neighbours' counts and shares take in part of that weight."]}, "run_times": {"this_property": ["Our DFT code, r²SCAN single point with density of states (5 atoms, 12×12×12 k-mesh, 10,164-point k-mesh for the density of states): 27 s on 16 vCPUs (AMD EPYC)."]}}